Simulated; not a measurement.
{"material": "amorphous Hf₀.₇Si₀.₃O₂ on 4H-SiC", "family": "amorphous insulators on GaN and silicon carbide", "design": {"channel": "4H-SiC", "host": "Hf", "guest": "Si", "share": 0.3, "nitrogen": 0}, "what": "one periodic stack of amorphous Hf₀.₇Si₀.₃O₂ and 4H-SiC(0001), with two interfaces", "formula": "Hf23C120H24O78Si130", "method": "Quenched from the melt with the learned potential PET-MAD, and partly relaxed in r²SCAN with the channel's inner planes held. The barriers use this stack's line-up, HSE06 edges for the channel, and dielectric-dependent PBE0 edges for the vibrating glass. The channel is two mirrored halves, whose backs are capped with hydrogen and face each other across a gap.", "check_against_measurements": {"summary": "Barriers for holes were compared with 18 photoemission values from three groups, mostly of simple oxides on GaN. A change of insulator within one group's values was 0.63 eV off, against 1.03 eV for predicting no change, but among the metal oxides alone it was hardly better than predicting no change. Barriers for electrons failed the same check (1.6 eV off, no better than no change), and oxynitrides, the interface's own dipole and the other properties are unchecked.", "properties": {"barrier for holes": {"bar": "missed, with an error in a change of 0.63 eV, where 0.5 was allowed and predicting no change gives 1.03", "least_change_taken_as_resolved": "0.65 eV"}}, "failed": {"barrier for electrons": "an error in a change of 1.63 eV, against a bar of 0.50 and 1.60 for predicting no change"}}, "known_limit": "Against 12 measured cases on GaN and SiC, ten of this method's conduction edges were within about 0.8 eV, as often high as low. MgO's was about 3 eV too low, and that of an oxide of Al and Ti 1.5 eV too high. So a change in the barrier for electrons between insulators was no better than predicting none.", "caveats": ["By our own rule, a cell is partly crystallised if its cations' strongest Bragg peak is over half a perfect crystal's. Glassy ones have 0.15 to 0.4 of it, and some lie between.", "The hybrid's gaps of these glasses can miss those of real films by about 2 eV either way. Silica's is 9.9 eV against a measured 8.9 (Afanas'ev and Stesmans, 2000), and MgO's barriers on GaN are 2.3 eV for holes and 0.1 for electrons, against a measured 1.2 and 2.8 (Supardan and colleagues, 2019)."], "against_photoemission": "This very pair wasn't compared. In the check's HfO₂ on 4H-SiC, the insulator's conduction edge over the channel's valence edge is 0.23 eV above one group's measured value, and the barrier for holes is 0.57 eV above one group's measured value. This design may miss by another amount.", "quench_ps": 13.8, "partly_crystallised": false, "strongest_bragg_peak_of_the_cations": 0.224, "barriers_ev": {"electrons": 1.265, "holes": 2.499}, "r2scan_gap_at_one_k_point_ev": 2.764, "largest_force_left_ev_angstrom": 0.257, "structure_from_learned_potential": {"lattice_angstrom": [[9.228, 5.328, 0.0], [-9.228, 5.328, 0.0], [0.0, 0.0, 45.925]], "sites_fractional": [["Si", 0.998, 0.5026, 0.5958], ["Si", 0.1641, 0.8353, 0.5967], ["Si", 0.0026, 0.0077, 0.5948], ["Si", 0.1675, 0.3328, 0.597], ["Si", 0.3312, 0.6707, 0.5964], ["Si", 0.3306, 0.1665, 0.5939], ["Si", 0.4998, 0.5066, 0.5958], ["Si", 0.6626, 0.835, 0.5986], ["Si", 0.4989, 0.0059, 0.5995], ["Si", 0.6648, 0.3411, 0.5977], ["Si", 0.8333, 0.675, 0.5971], ["Si", 0.833, 0.176, 0.5993], ["C", 0.1648, 0.669, 0.5829], ["C", 0.333, 0.9998, 0.5831], ["C", 0.167, 0.171, 0.5808], ["C", 0.3312, 0.5032, 0.5834], ["C", 0.4984, 0.8385, 0.5841], ["C", 0.499, 0.3375, 0.583], ["C", 0.6667, 0.6718, 0.5828], ["C", 0.8308, 0.0049, 0.585], ["C", 0.6648, 0.172, 0.5847], ["C", 0.8321, 0.5051, 0.5835], ["C", 0.0001, 0.8382, 0.5825], ["C", 0.0013, 0.3363, 0.5838], ["Si", 0.1664, 0.667, 0.5418], ["Si", 0.3336, 0.9993, 0.542], ["Si", 0.1666, 0.1675, 0.5409], ["Si", 0.3326, 0.5004, 0.542], ["Si", 0.4999, 0.8347, 0.5426], ["Si", 0.5004, 0.3343, 0.5418], ["Si", 0.6669, 0.6679, 0.542], ["Si", 0.8322, 0.0009, 0.5428], ["Si", 0.6661, 0.1673, 0.5428], ["Si", 0.8328, 0.5008, 0.5421], ["Si", 1.0, 0.8339, 0.5417], ["Si", 0.0002, 0.3333, 0.5423], ["C", 0.1667, 0.5, 0.5283], ["C", 0.3333, 0.8333, 0.5283], ["C", 0.1667, 1.0, 0.5283], ["C", 0.3333, 0.3333, 0.5283], ["C", 0.5, 0.6667, 0.5283], ["C", 0.5, 0.1667, 0.5283], ["C", 0.6667, 0.5, 0.5283], ["C", 0.8333, 0.8333, 0.5283], ["C", 0.6667, 1.0, 0.5283], ["C", 0.8333, 0.3333, 0.5283], ["C", 0.0, 0.6667, 0.5283], ["C", 0.0, 0.1667, 0.5283], ["Si", 0.1667, 0.5, 0.4871], ["Si", 0.3333, 0.8333, 0.4871], ["Si", 0.1667, 1.0, 0.4871], ["Si", 0.3333, 0.3333, 0.4871], ["Si", 0.5, 0.6667, 0.4871], ["Si", 0.5, 0.1667, 0.4871], ["Si", 0.6667, 0.5, 0.4871], ["Si", 0.8333, 0.8333, 0.4871], ["Si", 0.6667, 1.0, 0.4871], ["Si", 0.8333, 0.3333, 0.4871], ["Si", 0.0, 0.6667, 0.4871], ["Si", 0.0, 0.1667, 0.4871], ["C", 0.1667, 0.6667, 0.4733], ["C", 0.3333, 0.0, 0.4733], ["C", 0.1667, 0.1667, 0.4733], ["C", 0.3333, 0.5, 0.4733], ["C", 0.5, 0.8333, 0.4733], ["C", 0.5, 0.3333, 0.4733], ["C", 0.6667, 0.6667, 0.4733], ["C", 0.8333, 0.0, 0.4733], ["C", 0.6667, 0.1667, 0.4733], ["C", 0.8333, 0.5, 0.4733], ["C", 0.0, 0.8333, 0.4733], ["C", 0.0, 0.3333, 0.4733], ["Si", 0.1667, 0.6667, 0.4322], ["Si", 0.3333, 0.0, 0.4322], ["Si", 0.1667, 0.1667, 0.4322], ["Si", 0.3333, 0.5, 0.4322], ["Si", 0.5, 0.8333, 0.4322], ["Si", 0.5, 0.3333, 0.4322], ["Si", 0.6667, 0.6667, 0.4322], ["Si", 0.8333, 0.0, 0.4322], ["Si", 0.6667, 0.1667, 0.4322], ["Si", 0.8333, 0.5, 0.4322], ["Si", 0.0, 0.8333, 0.4322], ["Si", 0.0, 0.3333, 0.4322], ["C", 1.0, 0.5, 0.4187], ["C", 0.1667, 0.8333, 0.4187], ["C", 0.0, 0.0, 0.4187], ["C", 0.1667, 0.3333, 0.4187], ["C", 0.3333, 0.6667, 0.4187], ["C", 0.3333, 0.1667, 0.4187], ["C", 0.5, 0.5, 0.4187], ["C", 0.6667, 0.8333, 0.4187], ["C", 0.5, 1.0, 0.4187], ["C", 0.6667, 0.3333, 0.4187], ["C", 0.8333, 0.6667, 0.4187], ["C", 0.8333, 0.1667, 0.4187], ["Si", 1.0, 0.5, 0.3774], ["Si", 0.1667, 0.8333, 0.3774], ["Si", 0.0, 0.0, 0.3774], ["Si", 0.1667, 0.3333, 0.3774], ["Si", 0.3333, 0.6667, 0.3774], ["Si", 0.3333, 0.1667, 0.3774], ["Si", 0.5, 0.5, 0.3774], ["Si", 0.6667, 0.8333, 0.3774], ["Si", 0.5, 1.0, 0.3774], ["Si", 0.6667, 0.3333, 0.3774], ["Si", 0.8333, 0.6667, 0.3774], ["Si", 0.8333, 0.1667, 0.3774], ["C", 0.1667, 0.6667, 0.3637], ["C", 0.3333, 0.0, 0.3637], ["C", 0.1667, 0.1667, 0.3637], ["C", 0.3333, 0.5, 0.3637], ["C", 0.5, 0.8333, 0.3637], ["C", 0.5, 0.3333, 0.3637], ["C", 0.6667, 0.6667, 0.3637], ["C", 0.8333, 0.0, 0.3637], ["C", 0.6667, 0.1667, 0.3637], ["C", 0.8333, 0.5, 0.3637], ["C", 0.0, 0.8333, 0.3637], ["C", 0.0, 0.3333, 0.3637], ["H", 0.1667, 0.6667, 0.3404], ["H", 0.3333, 0.0, 0.3404], ["H", 0.1667, 0.1667, 0.3404], ["H", 0.3333, 0.5, 0.3404], ["H", 0.5, 0.8333, 0.3404], ["H", 0.5, 0.3333, 0.3404], ["H", 0.6667, 0.6667, 0.3404], ["H", 0.8333, 0.0, 0.3404], ["H", 0.6667, 0.1667, 0.3404], ["H", 0.8333, 0.5, 0.3404], ["H", 0.0, 0.8333, 0.3404], ["H", 0.0, 0.3333, 0.3404], ["Si", 0.0016, 0.4996, 0.9999], ["Si", 0.1631, 0.8323, 0.001], ["Si", 0.001, 0.0006, 0.9998], ["Si", 0.1628, 0.3311, 0.9978], ["Si", 0.3318, 0.6682, 0.9988], ["Si", 0.3335, 0.1661, 0.0014], ["Si", 0.5046, 0.506, 0.9992], ["Si", 0.6683, 0.8341, 0.001], ["Si", 0.4993, 0.0017, 0.0009], ["Si", 0.665, 0.3323, 0.0007], ["Si", 0.8328, 0.6685, 0.0013], ["Si", 0.8324, 0.1688, 0.9999], ["C", 0.166, 0.6663, 0.014], ["C", 0.3317, 0.9993, 0.0144], ["C", 0.168, 0.1688, 0.0132], ["C", 0.3324, 0.4998, 0.0113], ["C", 0.4994, 0.8341, 0.0128], ["C", 0.4996, 0.3358, 0.0135], ["C", 0.6667, 0.6678, 0.0154], ["C", 0.8343, 0.0026, 0.0132], ["C", 0.6663, 0.1671, 0.0144], ["C", 0.8336, 0.4996, 0.0128], ["C", 0.9988, 0.8341, 0.0143], ["C", 0.0006, 0.3336, 0.0136], ["Si", 0.1666, 0.6663, 0.0548], ["Si", 0.3329, 0.9998, 0.0552], ["Si", 0.167, 0.1675, 0.0546], ["Si", 0.3329, 0.4997, 0.0538], ["Si", 0.4996, 0.8333, 0.0546], ["Si", 0.4999, 0.3342, 0.0548], ["Si", 0.6665, 0.6667, 0.0555], ["Si", 0.8336, 0.0005, 0.0546], ["Si", 0.6668, 0.1667, 0.0551], ["Si", 0.8335, 0.4997, 0.0546], ["Si", 0.9996, 0.8336, 0.0551], ["Si", 0.0005, 0.3335, 0.0546], ["C", 0.1667, 0.5, 0.0684], ["C", 0.3333, 0.8333, 0.0684], ["C", 0.1667, 1.0, 0.0684], ["C", 0.3333, 0.3333, 0.0684], ["C", 0.5, 0.6667, 0.0684], ["C", 0.5, 0.1667, 0.0684], ["C", 0.6667, 0.5, 0.0684], ["C", 0.8333, 0.8333, 0.0684], ["C", 0.6667, 1.0, 0.0684], ["C", 0.8333, 0.3333, 0.0684], ["C", 0.0, 0.6667, 0.0684], ["C", 0.0, 0.1667, 0.0684], ["Si", 0.1667, 0.5, 0.1097], ["Si", 0.3333, 0.8333, 0.1097], ["Si", 0.1667, 1.0, 0.1097], ["Si", 0.3333, 0.3333, 0.1097], ["Si", 0.5, 0.6667, 0.1097], ["Si", 0.5, 0.1667, 0.1097], ["Si", 0.6667, 0.5, 0.1097], ["Si", 0.8333, 0.8333, 0.1097], ["Si", 0.6667, 1.0, 0.1097], ["Si", 0.8333, 0.3333, 0.1097], ["Si", 0.0, 0.6667, 0.1097], ["Si", 0.0, 0.1667, 0.1097], ["C", 0.1667, 0.6667, 0.1234], ["C", 0.3333, 0.0, 0.1234], ["C", 0.1667, 0.1667, 0.1234], ["C", 0.3333, 0.5, 0.1234], ["C", 0.5, 0.8333, 0.1234], ["C", 0.5, 0.3333, 0.1234], ["C", 0.6667, 0.6667, 0.1234], ["C", 0.8333, 0.0, 0.1234], ["C", 0.6667, 0.1667, 0.1234], ["C", 0.8333, 0.5, 0.1234], ["C", 0.0, 0.8333, 0.1234], ["C", 0.0, 0.3333, 0.1234], ["Si", 0.1667, 0.6667, 0.1645], ["Si", 0.3333, 0.0, 0.1645], ["Si", 0.1667, 0.1667, 0.1645], ["Si", 0.3333, 0.5, 0.1645], ["Si", 0.5, 0.8333, 0.1645], ["Si", 0.5, 0.3333, 0.1645], ["Si", 0.6667, 0.6667, 0.1645], ["Si", 0.8333, 0.0, 0.1645], ["Si", 0.6667, 0.1667, 0.1645], ["Si", 0.8333, 0.5, 0.1645], ["Si", 0.0, 0.8333, 0.1645], ["Si", 0.0, 0.3333, 0.1645], ["C", 1.0, 0.5, 0.1781], ["C", 0.1667, 0.8333, 0.1781], ["C", 0.0, 0.0, 0.1781], ["C", 0.1667, 0.3333, 0.1781], ["C", 0.3333, 0.6667, 0.1781], ["C", 0.3333, 0.1667, 0.1781], ["C", 0.5, 0.5, 0.1781], ["C", 0.6667, 0.8333, 0.1781], ["C", 0.5, 1.0, 0.1781], ["C", 0.6667, 0.3333, 0.1781], ["C", 0.8333, 0.6667, 0.1781], ["C", 0.8333, 0.1667, 0.1781], ["Si", 1.0, 0.5, 0.2193], ["Si", 0.1667, 0.8333, 0.2193], ["Si", 0.0, 0.0, 0.2193], ["Si", 0.1667, 0.3333, 0.2193], ["Si", 0.3333, 0.6667, 0.2193], ["Si", 0.3333, 0.1667, 0.2193], ["Si", 0.5, 0.5, 0.2193], ["Si", 0.6667, 0.8333, 0.2193], ["Si", 0.5, 1.0, 0.2193], ["Si", 0.6667, 0.3333, 0.2193], ["Si", 0.8333, 0.6667, 0.2193], ["Si", 0.8333, 0.1667, 0.2193], ["C", 0.1667, 0.6667, 0.233], ["C", 0.3333, 0.0, 0.233], ["C", 0.1667, 0.1667, 0.233], ["C", 0.3333, 0.5, 0.233], ["C", 0.5, 0.8333, 0.233], ["C", 0.5, 0.3333, 0.233], ["C", 0.6667, 0.6667, 0.233], ["C", 0.8333, 0.0, 0.233], ["C", 0.6667, 0.1667, 0.233], ["C", 0.8333, 0.5, 0.233], ["C", 0.0, 0.8333, 0.233], ["C", 0.0, 0.3333, 0.233], ["H", 0.1667, 0.6667, 0.2563], ["H", 0.3333, 0.0, 0.2563], ["H", 0.1667, 0.1667, 0.2563], ["H", 0.3333, 0.5, 0.2563], ["H", 0.5, 0.8333, 0.2563], ["H", 0.5, 0.3333, 0.2563], ["H", 0.6667, 0.6667, 0.2563], ["H", 0.8333, 0.0, 0.2563], ["H", 0.6667, 0.1667, 0.2563], ["H", 0.8333, 0.5, 0.2563], ["H", 0.0, 0.8333, 0.2563], ["H", 0.0, 0.3333, 0.2563], ["O", 0.2773, 0.8357, 0.9084], ["Si", 0.4442, 0.2419, 0.8939], ["O", 0.8363, 0.2081, 0.634], ["O", 0.5082, 0.1693, 0.9171], ["Si", 0.726, 0.5374, 0.7798], ["O", 0.711, 0.6782, 0.8593], ["O", 0.6403, 0.3101, 0.9651], ["O", 0.1304, 0.0737, 0.6762], ["O", 0.9964, 0.4746, 0.6883], ["O", 0.0108, 0.9677, 0.7874], ["O", 0.0869, 0.97, 0.906], ["Hf", 0.9791, 0.0226, 0.8273], ["O", 0.5012, 0.5182, 0.6311], ["O", 0.3174, 0.9109, 0.8383], ["O", 0.3163, 0.156, 0.629], ["Hf", 0.6891, 0.4642, 0.8444], ["O", 0.8399, 0.6959, 0.6326], ["O", 0.3952, 0.5197, 0.8378], ["O", 0.3223, 0.6702, 0.6327], ["Hf", 0.0831, 0.1767, 0.756], ["O", 0.1754, 0.3101, 0.6329], ["O", 0.0073, 0.2148, 0.7957], ["O", 0.808, 0.4782, 0.8014], ["Hf", 0.8705, 0.8162, 0.8883], ["O", 0.5559, 0.6046, 0.6864], ["O", 0.3531, 0.2974, 0.6725], ["Hf", 0.8195, 0.3484, 0.6621], ["Hf", 0.2289, 0.7091, 0.8183], ["O", 0.8572, 0.9949, 0.8748], ["O", 0.148, 0.0429, 0.7366], ["Si", 0.5203, 0.0332, 0.6713], ["O", 0.7496, 0.9097, 0.8148], ["Hf", 0.7411, 0.011, 0.7762], ["Si", 0.4378, 0.7119, 0.7666], ["O", 0.7455, 0.4781, 0.6871], ["Hf", 0.9689, 0.319, 0.9353], ["O", 0.1541, 0.8234, 0.9656], ["O", 0.0883, 0.7287, 0.7975], ["O", 0.7181, 0.7178, 0.9181], ["Hf", 0.3613, 0.1091, 0.8218], ["O", 0.3214, 0.6744, 0.9632], ["Si", 0.4317, 0.4144, 0.7588], ["O", 0.8338, 0.1846, 0.9644], ["Hf", 0.1146, 0.873, 0.7671], ["O", 0.142, 0.3541, 0.733], ["O", 0.5656, 0.8663, 0.7561], ["Si", 0.999, 0.5701, 0.88], ["O", 0.6662, 0.5973, 0.8068], ["O", 0.535, 0.5341, 0.9636], ["O", 0.5306, 0.8965, 0.6828], ["Hf", 0.211, 0.3586, 0.8218], ["O", 0.9941, 0.5026, 0.6319], ["O", 0.0302, 0.0272, 0.6301], ["O", 0.8175, 0.6526, 0.7552], ["Si", 0.9386, 0.1682, 0.8824], ["Hf", 0.9838, 0.8549, 0.659], ["Hf", 0.1596, 0.1345, 0.934], ["O", 0.3505, 0.1109, 0.8706], ["O", 0.5737, 0.3848, 0.8798], ["Hf", 0.1805, 0.695, 0.9392], ["O", 0.4954, 0.0147, 0.6353], ["O", 0.0181, 0.0092, 0.965], ["O", 0.496, 0.0223, 0.9653], ["Si", 0.5022, 0.1657, 0.9515], ["O", 0.1197, 0.4851, 0.8133], ["O", 0.8621, 0.4624, 0.8607], ["Hf", 0.1951, 0.892, 0.8764], ["O", 0.2787, 0.6327, 0.6892], ["O", 0.0306, 0.2338, 0.8523], ["O", 0.6625, 0.1813, 0.681], ["Hf", 0.8892, 0.6516, 0.7131], ["O", 0.736, 0.1808, 0.7888], ["O", 0.5469, 0.2851, 0.8251], ["O", 0.6679, 0.3634, 0.6338], ["O", 0.2058, 0.1634, 0.8279], ["Hf", 0.5635, 0.4519, 0.6656], ["O", 0.1417, 0.3129, 0.9617], ["O", 0.0174, 0.8881, 0.8508], ["O", 0.6724, 0.8184, 0.9657], ["Hf", 0.917, 0.3711, 0.7908], ["O", 0.1516, 0.8211, 0.6324], ["Hf", 0.1319, 0.5307, 0.7262], ["O", 0.2758, 0.6603, 0.7571], ["O", 0.3369, 0.274, 0.9126], ["O", 0.9528, 0.4383, 0.7521], ["O", 0.8802, 0.0737, 0.7452], ["O", 0.5757, 0.4065, 0.7675], ["Si", 0.2084, 0.1894, 0.6485], ["O", 0.0535, 0.5151, 0.9087], ["O", 0.2945, 0.3367, 0.7819], ["O", 0.3477, 0.1604, 0.9643], ["Hf", 0.2975, 0.1416, 0.7055], ["O", 0.6419, 0.8214, 0.6336], ["O", 0.8474, 0.2323, 0.8981], ["Si", 0.6819, 0.6818, 0.9516], ["O", 0.4791, 0.5864, 0.7594], ["O", 0.0801, 0.7263, 0.735], ["Hf", 0.5869, 0.6979, 0.8281], ["O", 0.3864, 0.3209, 0.7295], ["O", 0.8181, 0.671, 0.9659], ["Hf", 0.4876, 0.716, 0.6645], ["O", 0.0511, 0.2101, 0.9107], ["O", 0.3882, 0.0388, 0.6884], ["O", 0.3078, 0.0144, 0.7831], ["O", 0.1407, 0.6688, 0.8595], ["O", 0.9768, 0.6993, 0.8942], ["O", 0.0575, 0.744, 0.6814], ["Hf", 0.1467, 0.6474, 0.66], ["O", 0.8641, 0.8008, 0.6943], ["O", 0.0107, 0.4983, 0.9636], ["O", 0.4345, 0.7355, 0.8032]]}, "structure_after_r2scan": {"lattice_angstrom": [[9.228, 5.328, 0.0], [-9.228, 5.328, 0.0], [0.0, 0.0, 45.925]], "sites_fractional": [["Si", 0.9987, 0.4997, 0.5958], ["Si", 0.1658, 0.8326, 0.5967], ["Si", 0.0036, 0.0042, 0.595], ["Si", 0.1669, 0.3299, 0.5966], ["Si", 0.3324, 0.6685, 0.5954], ["Si", 0.3315, 0.165, 0.594], ["Si", 0.5009, 0.5047, 0.596], ["Si", 0.664, 0.8342, 0.5981], ["Si", 0.4998, 0.0047, 0.5985], ["Si", 0.6655, 0.3373, 0.5974], ["Si", 0.8351, 0.6735, 0.5975], ["Si", 0.8339, 0.1724, 0.5981], ["C", 0.1652, 0.6664, 0.5827], ["C", 0.3334, 0.9988, 0.583], ["C", 0.1673, 0.1685, 0.5809], ["C", 0.3321, 0.5005, 0.5833], ["C", 0.4995, 0.8372, 0.5837], ["C", 0.4998, 0.3358, 0.5832], ["C", 0.6678, 0.6702, 0.5831], ["C", 0.8326, 0.0025, 0.5847], ["C", 0.6659, 0.1698, 0.584], ["C", 0.8329, 0.5032, 0.5838], ["C", 0.0012, 0.8357, 0.5826], ["C", 0.0021, 0.3346, 0.5833], ["Si", 0.1663, 0.6665, 0.5417], ["Si", 0.3334, 0.9991, 0.5419], ["Si", 0.1665, 0.167, 0.5409], ["Si", 0.3328, 0.4997, 0.5419], ["Si", 0.5001, 0.8345, 0.5424], ["Si", 0.5005, 0.334, 0.5419], ["Si", 0.6672, 0.6676, 0.5422], ["Si", 0.8326, 0.0003, 0.5427], ["Si", 0.6662, 0.167, 0.5426], ["Si", 0.833, 0.5006, 0.5423], ["Si", 0.0001, 0.8335, 0.5418], ["Si", 0.0006, 0.3333, 0.5421], ["C", 0.1667, 0.5, 0.5283], ["C", 0.3333, 0.8333, 0.5283], ["C", 0.1667, 1.0, 0.5283], ["C", 0.3333, 0.3333, 0.5283], ["C", 0.5, 0.6667, 0.5283], ["C", 0.5, 0.1667, 0.5283], ["C", 0.6667, 0.5, 0.5283], ["C", 0.8333, 0.8333, 0.5283], ["C", 0.6667, 1.0, 0.5283], ["C", 0.8333, 0.3333, 0.5283], ["C", 0.0, 0.6667, 0.5283], ["C", 0.0, 0.1667, 0.5283], ["Si", 0.1667, 0.5, 0.4871], ["Si", 0.3333, 0.8333, 0.4871], ["Si", 0.1667, 1.0, 0.4871], ["Si", 0.3333, 0.3333, 0.4871], ["Si", 0.5, 0.6667, 0.4871], ["Si", 0.5, 0.1667, 0.4871], ["Si", 0.6667, 0.5, 0.4871], ["Si", 0.8333, 0.8333, 0.4871], ["Si", 0.6667, 1.0, 0.4871], ["Si", 0.8333, 0.3333, 0.4871], ["Si", 0.0, 0.6667, 0.4871], ["Si", 0.0, 0.1667, 0.4871], ["C", 0.1667, 0.6667, 0.4733], ["C", 0.3333, 0.0, 0.4733], ["C", 0.1667, 0.1667, 0.4733], ["C", 0.3333, 0.5, 0.4733], ["C", 0.5, 0.8333, 0.4733], ["C", 0.5, 0.3333, 0.4733], ["C", 0.6667, 0.6667, 0.4733], ["C", 0.8333, 0.0, 0.4733], ["C", 0.6667, 0.1667, 0.4733], ["C", 0.8333, 0.5, 0.4733], ["C", 0.0, 0.8333, 0.4733], ["C", 0.0, 0.3333, 0.4733], ["Si", 0.1667, 0.6667, 0.4322], ["Si", 0.3333, 0.0, 0.4322], ["Si", 0.1667, 0.1667, 0.4322], ["Si", 0.3333, 0.5, 0.4322], ["Si", 0.5, 0.8333, 0.4322], ["Si", 0.5, 0.3333, 0.4322], ["Si", 0.6667, 0.6667, 0.4322], ["Si", 0.8333, 0.0, 0.4322], ["Si", 0.6667, 0.1667, 0.4322], ["Si", 0.8333, 0.5, 0.4322], ["Si", 0.0, 0.8333, 0.4322], ["Si", 0.0, 0.3333, 0.4322], ["C", 1.0, 0.5, 0.4187], ["C", 0.1667, 0.8333, 0.4187], ["C", 0.0, 0.0, 0.4187], ["C", 0.1667, 0.3333, 0.4187], ["C", 0.3333, 0.6667, 0.4187], ["C", 0.3333, 0.1667, 0.4187], ["C", 0.5, 0.5, 0.4187], ["C", 0.6667, 0.8333, 0.4187], ["C", 0.5, 1.0, 0.4187], ["C", 0.6667, 0.3333, 0.4187], ["C", 0.8333, 0.6667, 0.4187], ["C", 0.8333, 0.1667, 0.4187], ["Si", 1.0, 0.5, 0.3774], ["Si", 0.1667, 0.8333, 0.3774], ["Si", 0.0, 0.0, 0.3774], ["Si", 0.1667, 0.3333, 0.3774], ["Si", 0.3333, 0.6667, 0.3774], ["Si", 0.3333, 0.1667, 0.3774], ["Si", 0.5, 0.5, 0.3774], ["Si", 0.6667, 0.8333, 0.3774], ["Si", 0.5, 1.0, 0.3774], ["Si", 0.6667, 0.3333, 0.3774], ["Si", 0.8333, 0.6667, 0.3774], ["Si", 0.8333, 0.1667, 0.3774], ["C", 0.1667, 0.6667, 0.3637], ["C", 0.3333, 0.0, 0.3637], ["C", 0.1667, 0.1667, 0.3637], ["C", 0.3333, 0.5, 0.3637], ["C", 0.5, 0.8333, 0.3637], ["C", 0.5, 0.3333, 0.3637], ["C", 0.6667, 0.6667, 0.3637], ["C", 0.8333, 0.0, 0.3637], ["C", 0.6667, 0.1667, 0.3637], ["C", 0.8333, 0.5, 0.3637], ["C", 0.0, 0.8333, 0.3637], ["C", 0.0, 0.3333, 0.3637], ["H", 0.1667, 0.6667, 0.3404], ["H", 0.3333, 0.0, 0.3404], ["H", 0.1667, 0.1667, 0.3404], ["H", 0.3333, 0.5, 0.3404], ["H", 0.5, 0.8333, 0.3404], ["H", 0.5, 0.3333, 0.3404], ["H", 0.6667, 0.6667, 0.3404], ["H", 0.8333, 0.0, 0.3404], ["H", 0.6667, 0.1667, 0.3404], ["H", 0.8333, 0.5, 0.3404], ["H", 0.0, 0.8333, 0.3404], ["H", 0.0, 0.3333, 0.3404], ["Si", 0.0004, 0.4952, 0.9998], ["Si", 0.1631, 0.8294, 0.0008], ["Si", 0.0003, 0.9973, 0.9998], ["Si", 0.1629, 0.3281, 0.9978], ["Si", 0.3325, 0.6652, 0.9992], ["Si", 0.334, 0.1632, 0.0014], ["Si", 0.5041, 0.503, 0.9993], ["Si", 0.668, 0.8312, 0.0007], ["Si", 0.4995, 0.9985, 0.0012], ["Si", 0.6647, 0.3297, 0.0007], ["Si", 0.8326, 0.6658, 0.0012], ["Si", 0.8316, 0.1653, 0.9999], ["C", 0.1656, 0.6635, 0.0138], ["C", 0.3314, 0.9964, 0.0144], ["C", 0.168, 0.1658, 0.013], ["C", 0.3324, 0.4969, 0.0115], ["C", 0.5, 0.8316, 0.0129], ["C", 0.4994, 0.3334, 0.0134], ["C", 0.6666, 0.6654, 0.0153], ["C", 0.8337, 0.9995, 0.0131], ["C", 0.6663, 0.1649, 0.0145], ["C", 0.8333, 0.4972, 0.0127], ["C", 0.9989, 0.8314, 0.0142], ["C", 1.0, 0.3303, 0.0136], ["Si", 0.1663, 0.6658, 0.0548], ["Si", 0.3326, 0.9991, 0.0552], ["Si", 0.1671, 0.167, 0.0545], ["Si", 0.3328, 0.4991, 0.0539], ["Si", 0.4999, 0.8329, 0.0546], ["Si", 0.4997, 0.3338, 0.0548], ["Si", 0.6665, 0.6664, 0.0554], ["Si", 0.8334, 1.0, 0.0545], ["Si", 0.6669, 0.1664, 0.0551], ["Si", 0.8334, 0.4992, 0.0546], ["Si", 0.9996, 0.8331, 0.055], ["Si", 0.0004, 0.3329, 0.0546], ["C", 0.1667, 0.5, 0.0684], ["C", 0.3333, 0.8333, 0.0684], ["C", 0.1667, 1.0, 0.0684], ["C", 0.3333, 0.3333, 0.0684], ["C", 0.5, 0.6667, 0.0684], ["C", 0.5, 0.1667, 0.0684], ["C", 0.6667, 0.5, 0.0684], ["C", 0.8333, 0.8333, 0.0684], ["C", 0.6667, 1.0, 0.0684], ["C", 0.8333, 0.3333, 0.0684], ["C", 0.0, 0.6667, 0.0684], ["C", 0.0, 0.1667, 0.0684], ["Si", 0.1667, 0.5, 0.1097], ["Si", 0.3333, 0.8333, 0.1097], ["Si", 0.1667, 1.0, 0.1097], ["Si", 0.3333, 0.3333, 0.1097], ["Si", 0.5, 0.6667, 0.1097], ["Si", 0.5, 0.1667, 0.1097], ["Si", 0.6667, 0.5, 0.1097], ["Si", 0.8333, 0.8333, 0.1097], ["Si", 0.6667, 1.0, 0.1097], ["Si", 0.8333, 0.3333, 0.1097], ["Si", 0.0, 0.6667, 0.1097], ["Si", 0.0, 0.1667, 0.1097], ["C", 0.1667, 0.6667, 0.1234], ["C", 0.3333, 0.0, 0.1234], ["C", 0.1667, 0.1667, 0.1234], ["C", 0.3333, 0.5, 0.1234], ["C", 0.5, 0.8333, 0.1234], ["C", 0.5, 0.3333, 0.1234], ["C", 0.6667, 0.6667, 0.1234], ["C", 0.8333, 0.0, 0.1234], ["C", 0.6667, 0.1667, 0.1234], ["C", 0.8333, 0.5, 0.1234], ["C", 0.0, 0.8333, 0.1234], ["C", 0.0, 0.3333, 0.1234], ["Si", 0.1667, 0.6667, 0.1645], ["Si", 0.3333, 0.0, 0.1645], ["Si", 0.1667, 0.1667, 0.1645], ["Si", 0.3333, 0.5, 0.1645], ["Si", 0.5, 0.8333, 0.1645], ["Si", 0.5, 0.3333, 0.1645], ["Si", 0.6667, 0.6667, 0.1645], ["Si", 0.8333, 0.0, 0.1645], ["Si", 0.6667, 0.1667, 0.1645], ["Si", 0.8333, 0.5, 0.1645], ["Si", 0.0, 0.8333, 0.1645], ["Si", 0.0, 0.3333, 0.1645], ["C", 1.0, 0.5, 0.1781], ["C", 0.1667, 0.8333, 0.1781], ["C", 0.0, 0.0, 0.1781], ["C", 0.1667, 0.3333, 0.1781], ["C", 0.3333, 0.6667, 0.1781], ["C", 0.3333, 0.1667, 0.1781], ["C", 0.5, 0.5, 0.1781], ["C", 0.6667, 0.8333, 0.1781], ["C", 0.5, 1.0, 0.1781], ["C", 0.6667, 0.3333, 0.1781], ["C", 0.8333, 0.6667, 0.1781], ["C", 0.8333, 0.1667, 0.1781], ["Si", 1.0, 0.5, 0.2193], ["Si", 0.1667, 0.8333, 0.2193], ["Si", 0.0, 0.0, 0.2193], ["Si", 0.1667, 0.3333, 0.2193], ["Si", 0.3333, 0.6667, 0.2193], ["Si", 0.3333, 0.1667, 0.2193], ["Si", 0.5, 0.5, 0.2193], ["Si", 0.6667, 0.8333, 0.2193], ["Si", 0.5, 1.0, 0.2193], ["Si", 0.6667, 0.3333, 0.2193], ["Si", 0.8333, 0.6667, 0.2193], ["Si", 0.8333, 0.1667, 0.2193], ["C", 0.1667, 0.6667, 0.233], ["C", 0.3333, 0.0, 0.233], ["C", 0.1667, 0.1667, 0.233], ["C", 0.3333, 0.5, 0.233], ["C", 0.5, 0.8333, 0.233], ["C", 0.5, 0.3333, 0.233], ["C", 0.6667, 0.6667, 0.233], ["C", 0.8333, 0.0, 0.233], ["C", 0.6667, 0.1667, 0.233], ["C", 0.8333, 0.5, 0.233], ["C", 0.0, 0.8333, 0.233], ["C", 0.0, 0.3333, 0.233], ["H", 0.1667, 0.6667, 0.2563], ["H", 0.3333, 0.0, 0.2563], ["H", 0.1667, 0.1667, 0.2563], ["H", 0.3333, 0.5, 0.2563], ["H", 0.5, 0.8333, 0.2563], ["H", 0.5, 0.3333, 0.2563], ["H", 0.6667, 0.6667, 0.2563], ["H", 0.8333, 0.0, 0.2563], ["H", 0.6667, 0.1667, 0.2563], ["H", 0.8333, 0.5, 0.2563], ["H", 0.0, 0.8333, 0.2563], ["H", 0.0, 0.3333, 0.2563], ["O", 0.2765, 0.8132, 0.9088], ["Si", 0.4442, 0.2232, 0.8935], ["O", 0.8375, 0.1996, 0.6328], ["O", 0.5112, 0.1577, 0.9174], ["Si", 0.728, 0.4791, 0.78], ["O", 0.7114, 0.6572, 0.8577], ["O", 0.6405, 0.3064, 0.9651], ["O", 0.1338, 0.0682, 0.6763], ["O", 0.9989, 0.4522, 0.6889], ["O", 0.0275, 0.939, 0.7863], ["O", 0.0866, 0.9435, 0.9057], ["Hf", 0.988, 0.9921, 0.8261], ["O", 0.5037, 0.5173, 0.6316], ["O", 0.3251, 0.8822, 0.8398], ["O", 0.3174, 0.1561, 0.6292], ["Hf", 0.6987, 0.4284, 0.8447], ["O", 0.8454, 0.6945, 0.633], ["O", 0.4173, 0.4752, 0.8329], ["O", 0.3252, 0.6651, 0.6315], ["Hf", 0.0802, 0.1316, 0.7561], ["O", 0.1697, 0.3038, 0.6326], ["O", 0.0173, 0.1775, 0.7967], ["O", 0.8232, 0.4289, 0.7991], ["Hf", 0.866, 0.7889, 0.8874], ["O", 0.5714, 0.6058, 0.6857], ["O", 0.3474, 0.3043, 0.6716], ["Hf", 0.8166, 0.3305, 0.6616], ["Hf", 0.2339, 0.6778, 0.8207], ["O", 0.8641, 0.9719, 0.8732], ["O", 0.1817, 0.0332, 0.7382], ["Si", 0.5128, 0.0265, 0.6699], ["O", 0.7591, 0.8725, 0.8108], ["Hf", 0.7314, 0.967, 0.7741], ["Si", 0.4382, 0.6699, 0.7663], ["O", 0.7464, 0.4586, 0.6855], ["Hf", 0.9741, 0.3015, 0.9356], ["O", 0.1556, 0.8192, 0.9653], ["O", 0.109, 0.7043, 0.7967], ["O", 0.7158, 0.706, 0.9177], ["Hf", 0.3818, 0.0793, 0.8228], ["O", 0.3239, 0.6689, 0.9636], ["Si", 0.4469, 0.3894, 0.7611], ["O", 0.832, 0.1765, 0.9644], ["Hf", 0.1469, 0.8599, 0.7673], ["O", 0.1568, 0.2709, 0.7216], ["O", 0.5541, 0.8252, 0.7538], ["Si", 0.002, 0.5462, 0.8815], ["O", 0.7063, 0.5659, 0.8079], ["O", 0.5339, 0.5291, 0.9636], ["O", 0.4787, 0.8672, 0.6799], ["Hf", 0.2218, 0.3242, 0.8211], ["O", 0.9954, 0.4958, 0.6322], ["O", 0.0334, 0.0204, 0.6304], ["O", 0.7907, 0.5665, 0.7509], ["Si", 0.9486, 0.1443, 0.8821], ["Hf", 0.9978, 0.8466, 0.6599], ["Hf", 0.1605, 0.1057, 0.9336], ["O", 0.354, 0.0873, 0.8708], ["O", 0.5728, 0.3657, 0.8788], ["Hf", 0.1775, 0.6807, 0.9407], ["O", 0.4958, 0.0171, 0.6341], ["O", 0.0154, 0.0016, 0.9649], ["O", 0.4982, 0.0171, 0.9656], ["Si", 0.5052, 0.16, 0.9518], ["O", 0.1313, 0.4529, 0.8142], ["O", 0.8701, 0.4338, 0.8618], ["Hf", 0.1973, 0.8689, 0.8767], ["O", 0.279, 0.5802, 0.6851], ["O", 0.0513, 0.207, 0.853], ["O", 0.6712, 0.153, 0.6802], ["Hf", 0.9005, 0.6266, 0.7122], ["O", 0.746, 0.1433, 0.7874], ["O", 0.577, 0.2384, 0.8287], ["O", 0.6672, 0.3521, 0.6337], ["O", 0.2203, 0.1306, 0.825], ["Hf", 0.5663, 0.4459, 0.6659], ["O", 0.143, 0.3085, 0.9618], ["O", 0.0222, 0.8585, 0.8502], ["O", 0.6714, 0.8132, 0.9653], ["Hf", 0.9344, 0.3272, 0.7902], ["O", 0.1551, 0.814, 0.6324], ["Hf", 0.1483, 0.4522, 0.7193], ["O", 0.2882, 0.5848, 0.7497], ["O", 0.3314, 0.2515, 0.9108], ["O", 0.9925, 0.3704, 0.7508], ["O", 0.8785, 0.024, 0.7451], ["O", 0.5604, 0.3491, 0.7759], ["Si", 0.2038, 0.1834, 0.6481], ["O", 0.0601, 0.4961, 0.9098], ["O", 0.2883, 0.3079, 0.7777], ["O", 0.3499, 0.1545, 0.9641], ["Hf", 0.3039, 0.1606, 0.7055], ["O", 0.6442, 0.8231, 0.6333], ["O", 0.8597, 0.214, 0.8966], ["Si", 0.6804, 0.676, 0.9516], ["O", 0.5121, 0.5647, 0.7687], ["O", 0.0805, 0.714, 0.7366], ["Hf", 0.6008, 0.6587, 0.8231], ["O", 0.4389, 0.3428, 0.7278], ["O", 0.8175, 0.6673, 0.9658], ["Hf", 0.4905, 0.7038, 0.6626], ["O", 0.0497, 0.1803, 0.9119], ["O", 0.4031, 0.0695, 0.6866], ["O", 0.3419, 0.989, 0.784], ["O", 0.1414, 0.644, 0.8607], ["O", 0.9715, 0.6715, 0.8945], ["O", 0.0712, 0.7287, 0.6813], ["Hf", 0.1534, 0.6301, 0.6598], ["O", 0.8781, 0.782, 0.6953], ["O", 0.0095, 0.4891, 0.9637], ["O", 0.4273, 0.702, 0.8021]]}, "definitions": "The barrier for holes is the channel's valence edge less the insulator's, and that for electrons is the insulator's conduction edge less the channel's. By our own rule, the glass's valence edge passes over one filled level for every 20 anions, which in oxides usually puts it 0.2 to 0.7 eV under the highest, and with nitrogen can put it further. Its conduction edge passes over up to as many empty levels that are spread over fewer than ten atoms.", "run_times": ["r²SCAN and HSE06 on the channel's crystal (8 atoms): 8 s on 16 vCPUs (Intel Xeon).", "melt, quench and vibrations of the glass with PET-MAD, 6 runs (102 atoms): 1,969 to 2,621 s each on 4 vCPUs (AMD EPYC).", "r²SCAN relaxation of the glass in the DFT code, 6 runs (102 atoms): 174 to 953 s each on 16 vCPUs (AMD EPYC, Intel Xeon).", "levels of the glass in the DFT code, once with HSE06 and twice with dielectric-dependent PBE0, 6 runs (102 atoms): 341 to 704 s each on 16 vCPUs (AMD EPYC, Intel Xeon).", "melt and quench of the insulator on the channel with PET-MAD, 10 runs (279 atoms): 894 to 1,581 s each on 16 vCPUs (AMD EPYC, Intel Xeon).", "r²SCAN relaxation of the stack in the DFT code, 10 runs (375 atoms): 176 to 565 s each on 16 vCPUs (AMD EPYC, Intel Xeon)."]}